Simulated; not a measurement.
{"formula": "EuCoOSe", "space_group": "P6_3mc", "property": "magnetic ground state among collinear orders", "method": {"name": "r²SCAN", "program": "dft", "known_error": "On metals of V to Ni other than oxides and halides in our tests, it told rightly whether a magnet has a net moment or is an antiferromagnet in 82 of 96, made strong magnets' net moments 14% too large on average, and gave moments to 13 of 22 that have no magnetic order. Its competing phases and elements may have used any of our builds. Put on one zero, their energies agreed within 0.13 meV per atom in nine of ten, but about one magnetic run in fifty ended in another state."}, "notes": ["The moments are spins alone, and a site's is that within a sphere whose radius is about 0.4 of its atom's shortest bond.", "The polarisation is averaged over about 0.1 eV.", "r²SCAN can make the volume of a compound of divalent Eu 5% too small.", "r²SCAN can give a metal moments that are too large, or that the real one lacks, and can choose the wrong order."], "caution": "Some of these results are doubtful; see the notes after them.", "structure": {"cell": {"a": 3.963, "c": 11.01}, "sites": [["Eu", "2b", "1/3", "2/3", 0], ["Co", "2a", 0, 0, 0.2252], ["O", "2a", 0, 0, 0.0553], ["Se", "2b", "1/3", "2/3", 0.3013]], "relaxed_in": "r²SCAN", "starting_structure": "a calculated one from the Open Quantum Materials Database"}, "values": {"magnetic_order": "ferrimagnetic", "kind_of_order_is_decided_in_this_method": true, "net_moment_μB_per_formula_unit": 4.0, "magnetisation_T": 0.62, "site_moments_μB": {"Eu": 6.47, "Co": -2.12, "O": -0.19, "Se": -0.13}, "spin_polarisation_at_fermi_level_percent": 100, "whole_band_gap_of_the_insulating_spin_eV": 2.3, "list_of_orders": [{"order": "the ground state's order (spins opposed in none of the Co–Co pairs at 3.98 Å, none at 5.55 Å, none of the Eu–Eu pairs at 6.01 Å and all of the Co–Eu pairs at 3.41 Å)", "energy_meV_per_magnetic_atom": -96}, {"order": "spins opposed in 2/3 of the Co–Co pairs at 3.98 Å, none at 5.55 Å, 2/3 of the Eu–Eu pairs at 6.01 Å and 2/3 of the Co–Eu pairs at 3.41 Å", "energy_meV_per_magnetic_atom": -60}, {"order": "spins opposed in none of the Co–Co pairs at 3.98 Å, all at 5.55 Å, all of the Eu–Eu pairs at 6.01 Å and all of the Co–Eu pairs at 3.41 Å", "energy_meV_per_magnetic_atom": -57}, {"order": "parallel spins", "energy_meV_per_magnetic_atom": 0}]}, "ground_state": {"method": "r²SCAN", "program": "dft", "energy_above_hull_meV_per_atom": 0}, "notes_on_the_results": {"notes": ["By their coarse meshes of k-points, the list's energies can be several meV off.", "Spins are opposed in all of the Co–Eu pairs at 3.37 Å and in all at 3.79 Å.", "This is the lowest state found from 14 collinear starts. The list's distances and energies, per Eu or Co atom, are from rougher runs with fewer k-points, on the structure relaxed from parallel spins. With the two compared states relaxed and with the full k-points, this state lies 99 meV per Eu or Co atom below parallel spins. The list leaves out further states, from −50 up.", "It is a half-metal, with its gap in the minority spin. r²SCAN puts europium's filled 4f states too high, which often closes a gap, and then makes its magnetic order and spin polarisation unreliable. In that functional the crystal's electrons nearly fill whole bands, so the real one may well be a semiconductor."]}}